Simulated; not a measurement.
{"formula": "YFeSn3", "space_group": "Amm2", "property": "Mössbauer parameters", "of": {"nucleus": "119Sn"}, "method": {"name": "r²SCAN", "program": "dft", "known_error": "In our tests its isomer shifts missed 27 measured ones by 0.12 mm/s on average, and its splittings were typically a quarter off, and too large for tin(II)."}, "notes": ["The parameters are for atoms at rest. Velocities are for the γ ray of 23.87 keV. The splitting has the sign of eQVzz, for the excited level's tabulated quadrupole moment Q of −132 mb (Stone, IAEA, INDC(NDS)-0833, 2021). A site's number counts its element's sites in the structure's order.", "The hyperfine field rests on the calculated magnetic order, leaves out its orbital and dipolar parts, and isn't given as a value. At Sb in Pd₂MnSb it was 15% too large (Phys. Rev. C 13, OSTI 7362589).", "The isomer shift is against CaSnO₃ or SnO₂, from the density at the nucleus by a straight line that is fitted to the measured shifts of 27 sites. How well it ranks similar crystals hasn't been tested.", "Spin–orbit coupling is left out, which can move the gradients at and beside Sn. In our tests it moved some heavy elements' by next to nothing, and Bi's in Bi₂Se₃ by over half.", "The gradients are those of the magnetic state, whose order, uneven filling of the orbitals or slight distortion can give a site a gradient or an asymmetry that the structure's symmetry forbids.", "Where the asymmetry is near 1, the signs and Vzz's axis say little.", "The remaining notes are on the crystal's structure and ground state.", "r²SCAN puts the magnetic metals Cr, Fe and Co too low in energy beside many of their compounds, so one that has been made can seem unstable, most of all where that element is among its competing phases. r²SCAN puts grey tin, the reference for Sn, about 0.1 eV per atom too far below white tin, the metal (against the real difference in Mehl et al., arXiv:2010.07168). So a metal's formation energy can be about 0.1 eV too high for each Sn atom, as our fit to measured intermetallics also finds, with a wide scatter. That changes its energy above the hull only where elemental Sn is a competing phase.", "r²SCAN can give a metal moments that are too large, or that the real one lacks, and can choose the wrong order."], "values": {"sites": {"Sn1": {"isomer_shift_mm_per_s": 2.09, "quadrupole_splitting_mm_per_s": -2.05, "Vzz_1e21_V_per_m2": 23.9, "asymmetry": 0.46, "Vzz_axis": "along a", "contact_hyperfine_field_T": null}, "Sn2": {"isomer_shift_mm_per_s": 2.15, "quadrupole_splitting_mm_per_s": -1.65, "Vzz_1e21_V_per_m2": 19.9, "asymmetry": 0.08, "Vzz_axis": "along b", "contact_hyperfine_field_T": null}, "Sn3": {"isomer_shift_mm_per_s": 2.1, "quadrupole_splitting_mm_per_s": 1.95, "Vzz_1e21_V_per_m2": 20.4, "asymmetry": 0.99, "contact_hyperfine_field_T": null}}, "mean_isomer_shift_mm_per_s": 2.11}, "structure": {"cell": {"a": 4.478, "b": 4.474, "c": 12.031}, "sites": [["Y", "2a", 0, 0, 0], ["Fe", "2a", 0, 0, 0.3218], ["Sn", "2a", 0, 0, 0.7093], ["Sn", "2b", 0.5, 0, 0.1903], ["Sn", "2b", 0.5, 0, 0.4413]], "relaxed_in": "r²SCAN", "starting_structure": "a guess, made by putting other elements into a known structure and scaling its cell"}, "ground_state": {"method": "r²SCAN", "program": "dft", "energy_above_hull_meV_per_atom": 171, "magnetic_order": "antiferromagnetic"}, "notes_on_the_results": {"notes": ["At Sn1 the calculation gives a contact hyperfine field of size 10.8 T.", "At Sn2 the calculation gives a contact hyperfine field of zero.", "At Sn3 the asymmetry is so near 1 that the quadrupole splitting and Vzz have no sign.", "At Sn3 the calculation gives a contact hyperfine field of zero.", "By Löwdin's projections, Sn1's valence shell holds 1.49 s and 2.80 p electrons, of which the p orbital along the axis of Vzz holds 0.74 electrons, and the two across it 1.03 each on average; Sn2's valence shell holds 1.46 s and 2.71 p electrons, of which the p orbital along the axis of Vzz holds 0.77 electrons, and the two across it 0.97 each on average; Sn3's valence shell holds 1.48 s and 2.89 p electrons, of which the p orbital along the axis of Vzz holds 0.77 electrons, and the two across it 1.06 each on average. These counts move charge from anions to cations, so they compare only between sites with like neighbours, and to about 0.03 electron. In our tests such counts followed large changes of a gradient, but not always those of about 10%. In a few test crystals an s electron was worth about +3.6 mm/s of shift, and a p electron −0.4.", "The remaining notes are on the crystal's structure and ground state.", "The crystal's relaxation began in space group I4mm with 5 atoms in the primitive cell, and didn't keep that symmetry."]}, "run_times": {"this_property": ["r²SCAN single point with electric field gradients, 2 runs (10 atoms, spin-polarised): 1.9 min (800 k-points) and 3.6 min (1,728 k-points) on 16 vCPUs (Intel Xeon).", "r²SCAN single point (10 atoms, 432 k-points, spin-polarised): 1.7 min on 16 vCPUs (Intel Xeon).", "Together these used 1.9 vCPU-hours."]}}